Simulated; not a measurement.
{"what": "Modifying a surface, as before an etch: OH replaced by F, on hydroxylated monoclinic ZrO₂(-111), with 4.5 bridging OH per nm²", "coverage": "2 exchanges in the cell, which is 1.5 per nm², or 2/3 for each (1×1) cell of the unreconstructed face", "series": "The coverage changes, through 1, 2, 4 and 6 in the cell.", "method": "Plane-wave PAW DFT in our DFT code, with a smooth cutoff centred on 570 eV, a Γ-centred 2×2 mesh, a dipole correction, and Gaussian smearing of 0.02 eV, extrapolated to zero. Slabs and gases were relaxed in r²SCAN+rVV10. RPBE, rev-vdW-DF2 and HSE06 are single points on the r²SCAN+rVV10 structures and lattice, and of those only rev-vdW-DF2 has dispersion. The cell keeps the untreated lattice, so a modified layer can be strained. Energies have no zero-point, thermal or spin–orbit terms, and none is a barrier. Each slab's energy had a search for lower electronic states, spin-polarised ones included (a lighter one in HSE06). Each gas is the lowest of a few shapes, in each functional's own lowest spin, which needn't be the measured ground state.", "starting_surface": "Zr₃₆H₁₂O₇₈, over 133.1 Å². The slab was cut from the bulk crystal, with 3 trilayers, of which the lowest is held. Water was split on it, at places that were sought with the learned potential PET-MAD and ranked in r²SCAN+rVV10. Its back has the same ending, which is held too. Every OH bridges two Zr, whereas half of those on the like face of HfO₂ are terminal, so the two differ in their sites as well as their cation.", "search": "Basin hopping with short anneals, on the learned potentials PET-MAD-XS and PET-MAD-S (1.6), which have no spin, tried 4,896 structures, with the added atoms on the surface, in its bonds and beneath it. The lowest structures on like materials and with other added elements were also tried here, first on a learned potential. The surface's own atoms could move, but none was added or lost beyond the exchange, which fixes only the net composition. A structure didn't count if a molecule had come off (but for a hydride that hydrogen bonds hold), if two like added atoms had bonded, if one lay among the held atoms, or if it stood over 6 Å above the starting top. DFT calculated 17 of them and relaxed 17, with PET-MAD-S choosing the optimiser's steps. The lowest in this cell needn't be the real surface's form, nor one that it can reach.", "known_errors": "This surface's values haven't been checked against measurements. On elemental metals, r²SCAN+rVV10 overbound 14 measured adatoms by a mean 12% of their bonds (0.41 eV), and RPBE erred by 5%. Against nine measured enthalpies of reactions among main-group gases, the bare electronic energies were off by a mean 2% (0.16 eV) in r²SCAN+rVV10, 8% in RPBE, 5% in rev-vdW-DF2 and 2% in HSE06. Against four of tungsten's fluorides, which also lack spin–orbit coupling, r²SCAN+rVV10 overbound by a mean 7% (0.9 eV). Removal energies haven't been checked against measurements, and aren't etch rates. They can jump by several eV between coverages, with how well the hole heals. Of about 1,600 whose remaining atoms another calculation also reached, a fifth were over 10% lower with the rest in its lowest known form. RPBE's removal energies can be far below the others'. In one test each on Si, TiN and HfO₂, relaxing the slabs in RPBE at its own volume raised them by 1, 5 and 19% (up to 0.65 eV), which closed under a fifth of that difference. A second search, twice as hard and from another seed, ended over 0.05 eV a cell above or below the first in 3 of 78 plain overlayers, and in 33 of 76 rebuilt layers. Those 33 differed by a median 3% of the mean reaction energy (0.04 eV), and four by over 10%. On the same structures and one k-point, VASP differed from our DFT code by a mean 0.7% in both 173 reaction energies (0.01 eV) and 100 removal energies (0.03 eV).", "lowest_structure_in_r²SCAN+rVV10": "The added atoms lie on the surface, and break none of its back bonds.", "reaction_energies_eV (negative is downhill)": [{"reaction": "OH(surface) + HF(g) → F(surface) + H₂O(g)", "mean_from_the_starting_surface": {"r²SCAN+rVV10": -0.56, "RPBE": -0.62, "rev-vdW-DF2": -0.52, "HSE06": -0.57}, "methods_on_its_sign": "they agree", "mean_from_1_to_2_in_the_cell": {"r²SCAN+rVV10": -0.57, "RPBE": -0.47, "rev-vdW-DF2": -0.48, "HSE06": -0.46}}, {"reaction": "OH(surface) + 1/2 F₂(g) → F(surface) + 1/2 O₂(g) + 1/2 H₂(g)", "mean_from_the_starting_surface": {"r²SCAN+rVV10": -0.89, "RPBE": -0.95, "rev-vdW-DF2": -0.81, "HSE06": -0.86}, "methods_on_its_sign": "they agree"}], "the_modified_layer": {"about": "All in r²SCAN+rVV10, as means over each group. For the surface's own atoms, two numbers are the values before and after the modification. Bonds are judged by distance. A back bond joins two of the starting surface's atoms, other than H and terminal groups, and counts as broken once it's 25% longer or another atom has gone into it. ICOHP (more negative for a stronger covalent bond, and not a bond energy) and the bond order ICOBI come from our DFT code's own, still provisional projection, and compare only between bonds of the same elements. Bader's charges are left out where their basins are in doubt. Löwdin's depend on the projection, and show only trends.", "added_atoms": [{"atoms": "2 F, bonded to 1 Zr", "height_over_those_Å": 1.61, "Bader_charge_e": -0.79, "Löwdin_charge_e": -0.54, "F–Zr": {"length_Å": 2.062, "ICOHP_eV": -4.54, "ICOBI": 0.53}}], "lowest_and_highest_added_atom_over_the_starting_top_Å": [-0.53, -0.52], "mean_distance_to_the_nearest_like_added_atom_Å": {"F": 6.76}, "the_surface's_atoms": [{"atoms": "2 Zr, bonded to 1 F of the added atoms", "rise_Å": -0.03, "Bader_charge_e": [2.67, 2.69], "change_of_Löwdin_charge_e": 0.03, "back_bonds_an_atom": {"before": 7.0, "kept": 6.0, "lost_in_the_exchange": 1.0}, "kept_back_bonds": {"to": "O", "length_Å": [2.177, 2.179], "ICOHP_eV": [-3.87, -3.85], "ICOBI": [0.515, 0.51]}}], "broken_back_bonds_in_the_cell": 0}, "levels_eV": {"about": "The edges are the highest filled and lowest empty levels on the mesh, from the vacuum over the top face. The whole slab's are often states of its untreated back, so the upper half's take only levels with a third or more of their weight above about the starting slab's middle, and can jump by 1 eV or more as a level crosses that share. They are a thin slab's, which may be surface states, and aren't the bulk's ionisation energy or electron affinity.", "edges": {"r²SCAN+rVV10": {"before": {"whole_slab": [-6.5, -2.13], "upper_half": [-6.5, -2.13]}, "after": {"whole_slab": [-6.67, -2.27], "upper_half": [-6.67, -2.27]}}, "HSE06": {"before": {"whole_slab": [-7.2, -1.72], "upper_half": [-7.2, -1.72]}, "after": {"whole_slab": [-7.37, -1.87], "upper_half": [-7.37, -1.87]}}}, "rise_of_the_vacuum_level_over_the_held_atoms'_potential": {"r²SCAN+rVV10": 0.14, "RPBE": 0.14, "rev-vdW-DF2": 0.14, "HSE06": 0.15}}, "other_structures": {"others_that_r²SCAN+rVV10_relaxed_to_within_0.01_to_0.2_eV_a_cell": 8, "some_with_other_sites_or_bonds (which needn't be the next lowest)": [{"r²SCAN+rVV10_energy_above_this_one_eV_a_cell": 0.08, "added_atoms": "2 F bonded to 1 Zr. Broken bonds of the surface's own: 1. New ones: 1."}]}, "structure": {"about": "Relaxed in r²SCAN+rVV10, in Cartesian Å, and without its 80 deepest atoms.", "cell": [[11.97, 0.0, 0.0], [-4.981, 11.115, 0.0], [0.0, 0.0, 30.0]], "added": ["F 8.11 3.34 11.91", "F 2.48 7.08 11.90"], "others": ["H 1.00 9.43 12.50", "H 1.89 0.23 12.43", "H 6.61 5.64 12.42", "H 0.95 3.23 12.27", "O -2.64 10.60 12.01", "O 0.43 2.61 11.74", "O 1.06 10.01 11.73", "O 6.74 6.29 11.71", "O 3.32 1.82 11.11", "O 4.05 9.18 11.09", "O -2.27 5.43 11.08", "O 4.15 5.34 10.95", "O 9.80 1.63 10.94", "O 0.22 5.26 10.85", "O 6.53 8.96 10.83", "O 5.79 1.58 10.82", "O -1.45 8.95 10.80", "Zr -0.67 11.01 10.77", "Zr -1.27 3.56 10.70", "Zr 5.08 7.31 10.69", "Zr 5.27 10.74 10.40", "Zr 4.57 3.35 10.35", "Zr -1.05 7.00 10.34", "Zr -3.52 9.52 10.33", "Zr 7.70 2.12 10.30", "Zr 2.09 5.85 10.29", "O 0.27 0.24 10.24", "Zr 2.21 9.19 10.08", "Zr 7.89 5.47 10.06", "Zr 1.56 1.80 10.01", "O 6.51 3.95 9.98", "O 0.88 7.63 9.96", "O 8.13 0.09 9.72", "O -3.19 7.46 9.70", "O 2.48 3.81 9.68", "O 3.38 7.39 9.41", "O 9.00 3.65 9.40", "O -2.29 11.10 9.39", "O 0.49 10.35 9.20", "O -0.18 2.91 9.16", "O 6.16 6.67 9.16", "O 5.22 10.31 8.46"]}, "run_times": ["r²SCAN+rVV10 relaxation of the starting surface in our DFT code, with other functionals' single points (126 atoms): 609 s on 16 vCPUs (AMD EPYC).", "r²SCAN+rVV10 relaxations of a gas in our DFT code, with other functionals' single points, 5 runs (2 to 3 atoms): 29 to 1,851 s each on 8 vCPUs (AMD EPYC).", "r²SCAN+rVV10 relaxations with the treatment undone, in our DFT code (126 atoms): 1,181 s on 16 vCPUs (AMD EPYC).", "HSE06 single points in our DFT code, from r²SCAN+rVV10's states, 2 runs (124 to 126 atoms): 48 to 54 s each on one H200.", "basin hopping on the learned potentials PET-MAD-XS and PET-MAD-S (1.6), 2 runs (124 atoms): 1,603 to 1,640 s each on 16 vCPUs (AMD EPYC).", "r²SCAN+rVV10 relaxations of a coverage's candidates in our DFT code, with other functionals' single points, 2 runs (124 atoms): 1,290 to 3,745 s each on 16 vCPUs (Intel Xeon, Intel Xeon 6975P-C).", "relaxations with a learned potential, and not DFT, 2 runs (124 atoms): 2 s each on one shared H100.", "a look for atoms to remove, on the learned potential PET-MAD-S (1.6): 2 s on 16 vCPUs (AMD EPYC)."]}